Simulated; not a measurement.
{"formula": "MgMo2O7", "space_group": "P2_1", "property": "a calculation that gave no result", "of": {"calculation": "a switching path"}, "method": {"name": "a switching path, for the crystal as relaxed in r²SCAN", "program": "The DFT code for the ground state"}, "notes": ["The remaining notes are on the crystal's structure and ground state.", "In a wide-gap oxide of Ti, V, Nb, Ta, Mo or W, the gap in r²SCAN is typically 0 to 15% below the measured edge of absorption, by our tests."], "caution": "The crystal's structure or ground state is in some doubt; see the notes after the results.", "structure": {"cell": {"a": 6.824, "b": 6.564, "c": 7.281, "beta": 102.82}, "sites": [["Mg", "2a", 0.03, 0, 0.1012], ["Mo", "2a", 0.0915, 0.4927, 0.3444], ["Mo", "2a", 0.4431, 0.4013, 0.7664], ["O", "2a", 0.0199, 0.3087, 0.1625], ["O", "2a", 0.0788, 0.7163, 0.2144], ["O", "2a", 0.0777, 1.0094, 0.5148], ["O", "2a", 0.2562, 0.4794, 0.8806], ["O", "2a", 0.3286, 0.0278, 0.1458], ["O", "2a", 0.342, 0.454, 0.5043], ["O", "2a", 0.4769, 0.1467, 0.7914]], "relaxed_in": "r²SCAN", "starting_structure": "a calculated one from the Alexandria database"}, "ground_state": {"method": "r²SCAN", "program": "dft", "energy_above_hull_meV_per_atom": 100, "magnetic_order": "none"}, "notes_on_the_results": {"notes": ["The polarisation would be the change from a reference, a non-polar structure halfway to the reversed crystal, and each near one that DFT was given couldn't be relaxed, or changed too far as it relaxed. The search went on to far references, which take a large shear, or a shift of over 1.2 Å for some atom or 0.56 Å as a root mean square. Their paths' values are printed only for comparison, since a real crystal may well not switch by so long a route. A far one, in space group C222_1, lies 58.2 meV per atom above the crystal. Its unrelaxed path's barrier is 526 meV per atom, and it carries 35.2 μC/cm². A far one, in space group C222_1, lies 16.1 meV per atom above the crystal. Its unrelaxed path's barrier is 1510 meV per atom, and it carries 97.1 μC/cm². Of six far references that were found, DFT was given only the two that a learned potential, PET-OMat, chose after relaxing each itself. No value here is the potential's.", "The remaining notes are on the crystal's structure and ground state.", "The crystal's relaxation moved far from the starting structure.", "Another structure of this formula, a measured one (COD 2106441) in space group P2_1/c, lies 94 meV per atom below the crystal."]}, "run_times": {"this_calculation": ["r²SCAN relaxation, 6 runs (20 atoms): from 6 s (36 k-points, 2 steps) to 26 s (30 k-points, 22 steps) on 16 vCPUs (AMD EPYC), summing to 98 s.", "r²SCAN relaxation (20 atoms, 36 k-points, 2 steps): 9 s on 4 vCPUs (AMD EPYC).", "r²SCAN single point (20 atoms, 150 k-points): 9 s on 16 vCPUs (AMD EPYC).", "The learned potential PET-OMat, screening of polarisation-switching paths (20 atoms, 6 paths): 46 s on 4 vCPUs (AMD EPYC).", "r²SCAN single point with band energies, 3 runs (20 atoms, 36 k-points): from 13 s (bands at 63 k-points) to 15 s (bands at 64 k-points) on 16 vCPUs (AMD EPYC), summing to 41 s.", "r²SCAN single point with band energies, 2 runs (20 atoms, 36 k-points): 14 s (bands at 7 k-points) and 21 s (bands at 33 k-points) on 4 vCPUs (AMD EPYC).", "r²SCAN single point with Berry-phase polarisation, 12 runs (20 atoms): from 55 s to 81 s (both of those: 80 k-points) on 4 vCPUs (AMD EPYC), summing to 14 min.", "r²SCAN single point with Berry-phase polarisation, 19 runs (20 atoms, 5×5×5 k-mesh): 29 to 48 s each on 16 vCPUs, summing to 13 min.", "Together these used 5.1 vCPU-hours."]}}